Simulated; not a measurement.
{"formula": "Sr4Mn3O10", "space_group": "I4/mmm", "property": "Bader charges", "method": {"name": "r²SCAN+U (U = 1.7 eV on Mn), with Bader's analysis of the density", "program": "our DFT code", "known_error": "In our tests on over 100 crystals, our DFT code's and VASP's mean charges of an element differed by 0.01 e in the median, and by about 0.3 e at most, in perchlorates, where our DFT code's match a calculation with all the electrons."}, "notes": ["Sites are numbered by element in the order of the structure's list, and are given only where an element's atoms differ by 0.05 e or more.", "A Bader charge is not an oxidation state: in a salt it's usually smaller, and in an alloy it also counts how the atoms share the space.", "Our own script averages the atoms' charges, and gives any maximum of the density on a bond between two like atoms of a non-metal or metalloid to those atoms.", "The remaining notes are on the crystal's structure and ground state.", "In our tests on oxides, the gap in r²SCAN with a U missed measured ones by 0.5 eV on average, and was about as often too wide as too narrow.", "r²SCAN+U can choose the wrong magnetic order, or give one to a crystal that really has none."], "caution": "The crystal's structure or ground state is in some doubt; see the notes after the results.", "structure": {"cell": {"a": 3.797, "c": 27.673}, "sites": [["Sr", "4e", 0, 0, 0.2984], ["Sr", "4e", 0, 0, 0.4321], ["Mn", "2a", 0, 0, 0], ["Mn", "4e", 0, 0, 0.1389], ["O", "4c", 0, 0.5, 0], ["O", "4e", 0, 0, 0.0688], ["O", "4e", 0, 0, 0.2076], ["O", "8g", 0, 0.5, 0.1383]], "relaxed_in": "r²SCAN+U (U = 1.7 eV on Mn)", "starting_structure": "a calculated one from the Alexandria database"}, "values": {"mean_charges_e": {"Sr": 1.61, "Mn": 2.01, "O": -1.25}, "charges_of_unlike_sites_e": {"O1": -1.22, "O2": -1.24, "O3": -1.31, "O4": -1.23}, "mean_basin_volumes_Å3": {"Sr": 15.2, "Mn": 6.5, "O": 11.9}}, "ground_state": {"method": "r²SCAN+U", "program": "our DFT code", "energy_above_hull_meV_per_atom": 20, "magnetic_order": "antiferromagnetic"}, "notes_on_the_results": {"notes": ["The remaining notes are on the crystal's structure and ground state.", "Another structure of this formula, a measured one (COD 1519040) in space group Cmce, lies 15 meV per atom below the crystal."]}, "run_times": {"this_property": ["Our DFT code, r²SCAN+U single point with Bader charges (34 atoms, 100 k-points, spin-polarised): 37 s on 16 vCPUs (AMD EPYC)."]}}